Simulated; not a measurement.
{"formula": "RaRe2O8", "space_group": "P-3m1", "property": "one free layer's structure and bands, and the energy to peel it off the crystal", "method": {"name": "r²SCAN+rVV10, with HSE06 for the gap that is marked so", "program": "dft", "known_error": "In our tests its exfoliation energies lay within the wide scatter of measurements for three crystals and 35% under the one measurement for a fourth, the gaps of 11 monolayers were on average a fifth narrower than tunnelling spectra give on a substrate (which itself narrows them), and the ionisation energies of three dichalcogenides were within 0.15 eV of the usual values on a substrate, so that with the narrow gaps their affinities came out 0.4 to 0.6 eV too large, while wide-gap BN's ionisation energy was 1.5 eV too small. Those tests were all without HSE06."}, "notes": ["Energies are for each Å² that the layer has in the crystal.", "The layer's other figures leave out spin–orbit coupling.", "The shortest contact between the crystal's layers is O–O.", "The layer was relaxed with about 14 Å of vacuum between its images, keeping its symmetry, and wasn't tested for distortions or unstable vibrations. Its cell is converged to about 0.3% by its stress, with any steps made between relaxations in fixed cells.", "The space group and the ground state are the bulk crystal's, as are the sizes of the errors in the later notes, though their warnings about the method hold for the layer too.", "The remaining notes are on the crystal's structure and ground state.", "Nearly all the compounds of Ra from which the hull is built are copies of like elements' compounds, so a missing competing phase is likelier than usual.", "The gap in r²SCAN+rVV10 is typically 20 to 30% too narrow, by our tests."], "caution": "Some of these results are doubtful; see the notes after them.", "structure": {"free_layer": {"layer_group_in_its_standard_setting": "p-3m1", "cell": {"a": 6.991, "b": 6.991, "gamma": 120.0}, "columns": ["element", "x", "y", "height_Å"], "atoms": [["Ra", 0.0, 0.0, 0.0], ["Re", 0.3333, 0.6667, -1.905], ["Re", 0.6667, 0.3333, 1.905], ["O", 0.3333, 0.6667, -3.603], ["O", 0.1979, 0.3958, -1.332], ["O", 0.1979, 0.8021, -1.332], ["O", 0.6042, 0.8021, -1.332], ["O", 0.3958, 0.1979, 1.332], ["O", 0.8021, 0.1979, 1.332], ["O", 0.8021, 0.6042, 1.332], ["O", 0.6667, 0.3333, 3.603]], "relaxed_in": "r²SCAN+rVV10"}, "bulk_crystal": {"cell": {"a": 6.888, "c": 4.87}, "sites": [["Ra", "1a", 0, 0, 0], ["Re", "2d", "1/3", "2/3", 0.4082], ["O", "2d", "1/3", "2/3", 0.7603], ["O", "6i", 0.1954, 0.8046, 0.2973]], "relaxed_in": "r²SCAN+rVV10", "starting_structure": "a guess, made by putting other elements into another crystal's structure, with its cell estimated from like compounds, by learned potentials and a fit to DFT's volumes"}}, "values": {"exfoliation_energy_meV_per_Å2": 25.3, "exfoliation_energy_meV_per_atom": 94, "layer_band_gap_eV": 4.94, "layer_gap_is_direct": true, "layer_valence_top_at": "Γ", "layer_conduction_bottom_at": "Γ", "layer_band_gap_hse06_eV": 6.02, "layer_band_gap_with_spin_orbit_eV": 4.85, "layer_ionisation_energy_eV": 8.9, "layer_electron_affinity_eV": 3.96, "layer_magnetic_order": "none", "layer_thickness_between_outermost_nuclei_Å": 7.21, "layer_strain_when_freed_percent": 1.5, "layer_spacing_in_the_crystal_Å": 4.87, "shortest_contact_between_layers_Å": 3.05}, "ground_state": {"method": "r²SCAN+rVV10", "program": "dft", "energy_above_hull_meV_per_atom": 0, "magnetic_order": "none"}, "notes_on_the_results": {"notes": ["Where the edges lie is less sure than the gap, since other valleys may come close.", "In HSE06, by the DFT code, at the same positions and without spin–orbit coupling, the layer's gap is 6.02 eV, direct or nearly so. The crystal's gap in HSE06 is 5.51 eV.", "In the DFT code's r²SCAN+rVV10, the layer's gap is 4.85 eV with spin–orbit coupling and 4.94 eV without.", "The remaining notes are on the crystal's structure and ground state.", "The crystal's relaxation moved far from the starting structure."]}, "run_times": {"this_property": ["r²SCAN+rVV10 single point, 4 runs (11 atoms): from 13 s (96 k-points) to 47 s (16 k-points, cell with vacuum) on 4 vCPUs, summing to 1.9 min.", "r²SCAN+rVV10 single point (11 atoms, 96 k-points): 8 s on 16 vCPUs (AMD EPYC).", "r²SCAN+rVV10 relaxation in a fixed cell, 3 runs (11 atoms, 16 k-points, cell with vacuum): from 45 s (4 steps) to 81 s (5 steps) on 16 vCPUs, summing to 2.9 min.", "r²SCAN+rVV10 single point with band energies, 4 runs (11 atoms, 16 k-points, cell with vacuum): from 18 s to 22 s (both of those: bands at 15 k-points) on 16 vCPUs (AMD EPYC), summing to 79 s.", "HSE06 single point with band energies (11 atoms, 9 k-points, bands at 1 k-point, cell with vacuum): 33 s on 32 vCPUs (Intel Xeon).", "HSE06 single point with band energies (11 atoms, 36 k-points, bands at 1 k-point): 12 s on 16 vCPUs (AMD EPYC).", "r²SCAN+rVV10+SOC single point with band energies (11 atoms, 9 k-points, bands at 8 k-points, cell with vacuum): 53 s on 16 vCPUs (AMD EPYC).", "Together these used 1.9 vCPU-hours."]}}